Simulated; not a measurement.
{"formula": "Zr3CoCu2", "space_group": "Cmmm", "property": "Bader charges", "method": {"name": "r²SCAN, with Bader's analysis of the density", "program": "our DFT code", "known_error": "In our tests on over 100 crystals, our DFT code's and VASP's mean charges of an element differed by 0.01 e in the median, and by about 0.3 e at most, in perchlorates, where our DFT code's match a calculation with all the electrons."}, "notes": ["A Bader charge is not an oxidation state: in a salt it's usually smaller, and in an alloy it also counts how the atoms share the space.", "Our own script averages the atoms' charges, and gives any maximum of the density on a bond between two like atoms of a non-metal or metalloid to those atoms.", "Electrons between the atoms, as in an electride, count as an atom's unless the density has a maximum there.", "The remaining notes are on the crystal's structure and ground state.", "r²SCAN puts the magnetic metals Cr, Fe and Co too low in energy beside many of their compounds, so one that has been made can seem unstable, most of all where that element is among its competing phases.", "r²SCAN can give a metal moments that are too large, or that the real one lacks, and can choose the wrong order."], "values": {"mean_charges_e": {"Zr": 1.3, "Co": -1.42, "Cu": -1.24}, "mean_basin_volumes_Å3": {"Zr": 15.3, "Co": 19.4, "Cu": 18.6}}, "structure": {"cell": {"a": 4.612, "b": 13.746, "c": 3.235}, "sites": [["Zr", "2a", 0, 0, 0], ["Zr", "4i", 0, 0.3373, 0], ["Co", "2c", 0.5, 0, 0.5], ["Cu", "4j", 0, 0.1705, 0.5]], "relaxed_in": "r²SCAN", "starting_structure": "a calculated one from the Alexandria database"}, "ground_state": {"method": "r²SCAN", "program": "our DFT code", "energy_above_hull_meV_per_atom": 39, "magnetic_order": "ferrimagnetic"}, "run_times": {"this_property": ["Our DFT code, r²SCAN single point with Bader charges (6 atoms, 864 k-points, spin-polarised): 2.0 min on 4 vCPUs (AMD EPYC)."]}}